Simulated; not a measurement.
{"formula": "CeOs4P12", "space_group": "Im-3", "property": "altermagnetism and spin splitting", "method": {"name": "r²SCAN", "program": "dft", "known_error": "Its classing of a given order agreed with a second analysis for all 137 antiferromagnets in our tests, so it is as sure as the calculated order and structure."}, "notes": ["In the calculated order, spins are opposed in all of the Ce–Ce pairs at 7.01 Å and in none at 8.09 Å. The real crystal's pattern can be another.", "The values leave out spin–orbit coupling.", "The remaining notes are on the crystal's structure and ground state.", "r²SCAN leaves the 4f electron of trivalent Ce at the Fermi level, which can make an insulator a metal. A partly filled 4f shell has several states in r²SCAN, and a calculation can end in one that is up to 0.1 eV per atom above the lowest.", "In our tests on intermetallic compounds and pnictides of trivalent Ce, HSE06 closed so narrow a gap in about half, and widened it in most others. So the gap in r²SCAN can be too wide as well as too narrow, and the crystal may be a metal.", "r²SCAN can choose the wrong magnetic order, or give one to a crystal that really has none."], "caution": "The crystal's structure or ground state is in some doubt; see the notes after the results.", "values": {"is_altermagnet": false, "largest_spin_moment_within_a_sphere_μB": 0.56}, "structure": {"cell": {"a": 8.09}, "sites": [["Ce", "2a", 0, 0, 0], ["Os", "8c", 0.25, 0.25, 0.25], ["P", "24g", 0, 0.1432, 0.3557]], "relaxed_in": "r²SCAN", "starting_structure": "a calculated one from the Materials Project"}, "ground_state": {"method": "r²SCAN", "program": "dft", "energy_above_hull_meV_per_atom": 0, "magnetic_order": "antiferromagnetic"}, "notes_on_the_results": {"notes": ["It isn't an altermagnet, since a translation takes one spin's atoms to the other's, which makes the two spins' bands the same at every k-point. None of the orders that were searched is one.", "The remaining notes are on the crystal's structure and ground state.", "The ground state's band edges weren't searched for again with spin–orbit coupling, so its gap with that may be too wide."]}}